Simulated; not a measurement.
{"material": "amorphous SiO₂/largely crystalline HfO₂ with an oxide layer of 50% Ge and 50% Ti", "family": "dipole layers between amorphous silica and largely crystalline hafnia", "design": {"dopant": "Ge", "codopant": "Ti", "share": 50}, "added_cations_1e14_per_cm2": {"Ge": 3.63, "Ti": 3.63}, "method": "Learned potentials made this structure. NEP89 quenched the two films, and PET-MAD relaxed them, and then, with every mass set to 25 u, melted the middle of the stack at 5000 K, held it at 3200 K for 4.5 ps, cooled it to 1400 K in 9 ps and then to 100 K, and relaxed it. r²SCAN at 500 eV (PAW, Γ point, dipole correction) then relaxed it for up to 12 steps, towards 0.12 eV/Å. Atoms tagged 0 stayed where the potentials put them, and those tagged 2 moved as one body. The undoped stacks' and crystalline oxides' values were calculated beforehand in the DFT code, with the same PAW files. A threshold shift is the vacuum step of a blank, which is the same stack with a layer of HfO₂, less this stack's.", "check_against_measurements": "This method missed its check: for six elements, differences between mean shifts were 0.32 V off, where 0.25 was allowed and predicting no change gives 0.44. That supports a large change's direction, and not its size. The other quantities are unchecked. No measured shift was compared for Ge. Measured with Ti alone, in other stacks: about +0.25 V for 1 nm of its oxide (Maeng et al., Applied Physics Letters 96, 082905, 2010).", "limits": "There is no silicon channel, gate metal or fixed charge, and the layer was put at the interface by hand. The potentials have no explicit long-range electrostatics. PET-MAD's energies favour large dipoles more than r²SCAN's do, so it probably exaggerates differences between layers. The slab's free faces can set its gap. The melt's height is fixed by an assumed volume for each oxide, which the added thickness mostly repeats.", "note": "This is one small glass. Its step scatters from glass to glass by 0.6 to 1.2 V, depending on the layer, so only the mean of many is a prediction. A state's shares are as the DFT code divides it among the atoms, and another division would give other shares.", "zero_of_the_shifts": "The blank only adds HfO₂ to HfO₂, which should shift nothing, yet its vacuum step lies 0.26 ± 0.05 V from that of the stack with no layer, for an unknown cause. So the zero of these shifts is unsure by about that much, and those from the blank were mostly more negative than the measured ones. This layer's mean shift is negative from the blank and positive from the stack with no layer, so the calculation doesn't show which way it moves a threshold.", "threshold_shift_of_all_cells_V": {"mean": -0.12, "standard_error": 0.07, "cells": 124, "mean_from_the_stack_with_no_layer": 0.134}, "r2SCAN": {"vacuum_step_hafnia_less_silica_eV": -0.27, "slab_gap_eV": 2.637, "highest_filled_state_shares": {"O": 0.96, "Si": 0.0, "Hf": 0.04, "Ti": 0.0, "Ge": 0.0}, "lowest_empty_state_shares": {"O": 0.23, "Si": 0.01, "Hf": 0.01, "Ti": 0.74, "Ge": 0.01}, "threshold_shift_V": -1.274, "largest_force_left_eV_per_angstrom": 0.079, "dopants": {"Ge": {"effective_coordination_number": 4.37, "oxygen_bond_angstrom": 1.791, "share_of_its_oxygens_on_Si": 0.29, "share_of_its_oxygens_on_Hf": 0.59}, "Ti": {"effective_coordination_number": 4.18, "oxygen_bond_angstrom": 1.857, "share_of_its_oxygens_on_Si": 0.21, "share_of_its_oxygens_on_Hf": 0.57}}, "Si_O_Si_bridges": 43, "oxygens_on_one_Si": 9, "O_O_bonds": 0}, "structure_from_the_learned_potentials": {"cell_angstrom": [10.5, 10.5, 29.0], "elements": "O Si Si Si O O O Si O O O O O O O Si O O Si Si O O Si O O Si O O Si O Si O Si O Si O O O Si O O O O O Si Si O O O Si O O O O Si O O Si O O O O O Si O Si O Si Si Si O O O O O Hf O Hf O O Hf Hf Hf Hf Hf O O O Hf O O O O Hf O Hf O O O O O O O O O O O O O Hf O Hf Hf O Hf Hf O O O O Hf Hf O O O Hf O O Hf O Hf Hf Hf O O O Hf O O O O Hf O O Ti Ti O Ge O Ge Ti O O O O O O Ge Ti O O O O O O O Ge O", "tags": "111010100110101011000100100011101000011111101111011010101000010100111010111121111111212121222221221212221222122122211111211122211122221122122121111111111111111111111111", "positions_angstrom": [[3.333, 0.452, 10.219], [6.002, 8.481, 10.197], [3.017, 9.355, 10.506], [6.634, 8.382, 7.473], [8.501, 0.566, 11.036], [3.826, 2.789, 8.788], [8.449, 7.695, 12.679], [9.465, 2.589, 8.24], [0.504, 2.255, 7.777], [9.779, 3.933, 15.112], [1.858, 8.544, 9.666], [0.215, 10.23, 7.734], [6.483, 6.972, 10.295], [9.564, 5.928, 6.053], [6.563, 9.309, 11.606], [0.152, 10.073, 6.099], [10.314, 4.544, 12.558], [9.413, 1.59, 14.139], [8.408, 1.641, 5.804], [4.251, 2.934, 7.248], [5.741, 6.997, 7.474], [5.959, 6.992, 13.003], [5.97, 5.375, 7.395], [7.142, 5.053, 6.332], [4.462, 5.237, 10.536], [5.689, 0.572, 6.066], [8.088, 7.968, 6.929], [10.138, 7.206, 8.364], [2.972, 9.383, 13.688], [2.77, 9.184, 12.095], [6.061, 5.404, 10.289], [8.391, 1.663, 7.438], [4.202, 1.842, 10.164], [6.766, 9.087, 8.915], [2.854, 0.858, 6.111], [1.548, 0.157, 5.439], [4.211, 0.313, 5.396], [0.696, 0.784, 9.931], [0.448, 7.622, 9.754], [8.778, 3.436, 17.664], [5.783, 1.278, 10.516], [10.111, 9.537, 13.414], [2.33, 5.082, 12.108], [4.683, 4.481, 6.949], [9.977, 8.242, 12.462], [6.15, 5.329, 13.059], [4.671, 4.667, 13.095], [9.308, 2.566, 9.826], [3.076, 2.492, 6.186], [6.942, 0.618, 11.492], [0.694, 6.16, 10.439], [6.43, 4.784, 8.831], [10.072, 8.489, 10.84], [9.149, 4.119, 7.844], [3.747, 4.431, 11.777], [2.651, 0.53, 7.722], [4.422, 8.619, 10.134], [9.586, 7.378, 6.83], [9.504, 0.503, 5.405], [8.792, 3.213, 5.405], [6.974, 1.133, 5.215], [3.886, 1.766, 15.759], [6.045, 9.573, 6.56], [6.992, 8.223, 13.009], [5.433, 1.809, 7.102], [8.686, 4.574, 6.35], [4.495, 9.698, 14.12], [9.932, 1.432, 10.797], [0.826, 5.666, 12.0], [1.196, 0.878, 8.355], [0.129, 2.013, 12.09], [10.424, 8.464, 5.933], [1.315, 2.573, 20.114], [5.947, 10.472, 16.461], [2.607, 8.055, 14.518], [7.66, 4.374, 16.1], [10.199, 1.302, 21.97], [3.432, 4.018, 19.712], [4.959, 10.355, 19.267], [8.511, 2.698, 20.138], [4.686, 1.205, 17.626], [10.206, 3.983, 19.609], [9.9, 9.744, 19.682], [6.536, 9.121, 19.673], [6.699, 5.082, 23.358], [0.988, 1.165, 16.191], [4.95, 9.034, 23.723], [5.008, 2.746, 20.242], [4.95, 7.666, 22.252], [8.886, 5.896, 16.625], [3.194, 3.831, 21.772], [6.698, 6.549, 21.964], [10.202, 3.831, 21.776], [10.198, 5.08, 23.361], [3.196, 1.302, 21.967], [8.251, 1.446, 17.692], [4.946, 3.784, 23.723], [1.451, 9.03, 23.724], [1.579, 5.052, 20.131], [10.198, 6.55, 21.968], [6.416, 2.206, 18.214], [1.451, 3.783, 23.735], [1.448, 0.973, 23.785], [8.448, 0.976, 23.784], [0.785, 3.5, 17.758], [8.445, 6.228, 23.782], [6.706, 3.829, 21.775], [4.95, 0.974, 23.777], [2.958, 0.065, 17.808], [4.949, 2.415, 22.252], [6.706, 9.078, 21.769], [1.514, 1.491, 18.353], [1.448, 7.665, 22.25], [1.447, 6.227, 23.782], [8.449, 7.667, 22.25], [8.754, 6.907, 18.48], [7.92, 10.457, 19.131], [1.654, 7.774, 20.151], [8.413, 5.26, 19.638], [5.214, 5.167, 19.71], [10.199, 10.327, 23.356], [3.068, 9.275, 19.436], [3.212, 5.623, 18.299], [4.757, 7.856, 19.835], [3.2, 6.551, 21.968], [6.701, 10.33, 23.354], [10.201, 9.079, 21.768], [2.008, 0.137, 14.143], [6.764, 3.781, 19.59], [10.051, 0.976, 18.472], [1.448, 2.418, 22.259], [8.451, 2.419, 22.257], [3.198, 10.326, 23.354], [8.454, 3.785, 23.734], [1.652, 2.959, 14.16], [10.013, 8.454, 18.29], [3.198, 5.079, 23.359], [6.702, 1.301, 21.965], [8.788, 0.11, 16.043], [4.95, 6.227, 23.785], [8.452, 9.033, 23.726], [5.124, 6.516, 18.125], [3.198, 9.078, 21.767], [8.424, 8.116, 20.212], [7.781, 1.001, 14.65], [0.04, 4.746, 16.599], [1.404, 10.381, 19.777], [10.462, 3.072, 13.566], [2.387, 7.908, 17.844], [2.324, 1.651, 15.098], [1.78, 7.654, 16.073], [6.8, 4.834, 11.62], [3.319, 2.611, 18.273], [7.342, 2.321, 15.731], [3.757, 2.844, 11.366], [6.854, 7.693, 18.234], [0.43, 8.839, 15.873], [1.739, 6.441, 18.994], [10.446, 10.352, 15.103], [4.902, 7.714, 16.351], [0.126, 5.876, 18.389], [6.823, 1.062, 13.016], [0.518, 7.049, 12.839], [6.307, 5.005, 17.426], [6.955, 9.056, 14.394], [1.276, 5.941, 15.96], [5.472, 9.106, 15.492], [7.001, 4.941, 14.327]]}, "structure_after_r2SCAN": {"cell_angstrom": [10.5, 10.5, 29.0], "elements": "O Si Si Si O O O Si O O O O O O O Si O O Si Si O O Si O O Si O O Si O Si O Si O Si O O O Si O O O O O Si Si O O O Si O O O O Si O O Si O O O O O Si O Si O Si Si Si O O O O O Hf O Hf O O Hf Hf Hf Hf Hf O O O Hf O O O O Hf O Hf O O O O O O O O O O O O O Hf O Hf Hf O Hf Hf O O O O Hf Hf O O O Hf O O Hf O Hf Hf Hf O O O Hf O O O O Hf O O Ti Ti O Ge O Ge Ti O O O O O O Ge Ti O O O O O O O Ge O", "tags": "111010100110101011000100100011101000011111101111011010101000010100111010111121111111212121222221221212221222122122211111211122211122221122122121111111111111111111111111", "positions_angstrom": [[3.311, 0.449, 10.184], [5.965, 8.47, 10.162], [2.999, 9.345, 10.416], [6.634, 8.382, 7.473], [8.478, 0.509, 10.963], [3.826, 2.789, 8.788], [8.379, 7.644, 12.552], [9.465, 2.589, 8.24], [0.504, 2.255, 7.777], [9.698, 3.886, 14.941], [1.846, 8.544, 9.566], [0.215, 10.23, 7.734], [6.427, 6.962, 10.267], [9.564, 5.928, 6.053], [6.51, 9.292, 11.559], [0.152, 10.073, 6.099], [10.266, 4.46, 12.407], [9.39, 1.522, 14.045], [8.408, 1.641, 5.804], [4.251, 2.934, 7.248], [5.741, 6.997, 7.474], [5.89, 6.986, 12.946], [5.97, 5.375, 7.395], [7.142, 5.053, 6.332], [4.415, 5.218, 10.508], [5.689, 0.572, 6.066], [8.088, 7.968, 6.929], [10.138, 7.206, 8.364], [2.963, 9.332, 13.569], [2.758, 9.112, 11.983], [6.012, 5.396, 10.273], [8.391, 1.663, 7.438], [4.193, 1.825, 10.144], [6.766, 9.087, 8.915], [2.854, 0.858, 6.111], [1.548, 0.157, 5.439], [4.211, 0.313, 5.396], [0.692, 0.748, 9.911], [0.465, 7.612, 9.724], [8.764, 3.38, 17.508], [5.77, 1.249, 10.434], [10.029, 9.478, 13.336], [2.277, 5.017, 12.067], [4.683, 4.481, 6.949], [9.92, 8.174, 12.406], [6.088, 5.327, 13.015], [4.614, 4.664, 13.071], [9.306, 2.544, 9.819], [3.076, 2.492, 6.186], [6.922, 0.594, 11.417], [0.728, 6.15, 10.387], [6.43, 4.784, 8.831], [10.087, 8.467, 10.803], [9.149, 4.119, 7.844], [3.707, 4.402, 11.753], [2.651, 0.53, 7.722], [4.397, 8.623, 10.007], [9.586, 7.378, 6.83], [9.504, 0.503, 5.405], [8.792, 3.213, 5.405], [6.974, 1.133, 5.215], [3.88, 1.67, 15.601], [6.045, 9.573, 6.56], [6.947, 8.194, 12.939], [5.433, 1.809, 7.102], [8.686, 4.574, 6.35], [4.484, 9.667, 13.993], [9.912, 1.374, 10.761], [0.78, 5.609, 11.934], [1.196, 0.878, 8.355], [0.129, 1.934, 12.043], [10.424, 8.464, 5.933], [1.25, 2.511, 19.902], [5.898, 10.402, 16.398], [2.612, 7.972, 14.34], [7.621, 4.296, 15.982], [10.099, 1.214, 21.746], [3.309, 3.943, 19.501], [4.879, 10.288, 19.132], [8.402, 2.607, 19.899], [4.624, 1.165, 17.532], [10.103, 3.912, 19.393], [9.82, 9.658, 19.483], [6.457, 9.043, 19.465], [6.599, 4.993, 23.134], [0.968, 1.097, 16.039], [4.851, 8.945, 23.498], [4.892, 2.653, 19.996], [4.851, 7.577, 22.028], [8.829, 5.836, 16.423], [3.095, 3.743, 21.548], [6.599, 6.461, 21.74], [10.103, 3.742, 21.551], [10.099, 4.992, 23.137], [3.097, 1.213, 21.743], [8.189, 1.39, 17.576], [4.846, 3.696, 23.499], [1.352, 8.942, 23.5], [1.475, 4.991, 19.927], [10.098, 6.461, 21.744], [6.356, 2.19, 18.023], [1.351, 3.695, 23.511], [1.348, 0.884, 23.561], [8.349, 0.888, 23.56], [0.736, 3.447, 17.55], [8.346, 6.14, 23.558], [6.606, 3.74, 21.551], [4.85, 0.886, 23.553], [2.905, -0.005, 17.642], [4.85, 2.327, 22.027], [6.607, 8.99, 21.545], [1.444, 1.402, 18.175], [1.348, 7.576, 22.025], [1.348, 6.138, 23.558], [8.35, 7.579, 22.026], [8.669, 6.841, 18.26], [7.841, 10.389, 18.96], [1.553, 7.701, 19.932], [8.352, 5.198, 19.441], [5.096, 5.106, 19.542], [10.099, 10.239, 23.131], [2.988, 9.202, 19.257], [3.127, 5.54, 18.084], [4.683, 7.777, 19.633], [3.101, 6.462, 21.744], [6.602, 10.242, 23.13], [10.101, 8.991, 21.544], [1.981, 0.073, 14.002], [6.66, 3.744, 19.393], [9.988, 0.908, 18.309], [1.348, 2.329, 22.034], [8.351, 2.331, 22.032], [3.098, 10.238, 23.13], [8.354, 3.696, 23.509], [1.624, 2.918, 14.069], [9.916, 8.394, 18.07], [3.098, 4.991, 23.135], [6.603, 1.213, 21.74], [8.764, 0.034, 15.933], [4.851, 6.138, 23.561], [8.353, 8.945, 23.501], [5.043, 6.436, 17.961], [3.098, 8.99, 21.543], [8.336, 8.032, 19.989], [7.772, 0.935, 14.545], [0.013, 4.7, 16.415], [1.325, 10.295, 19.586], [10.431, 3.022, 13.477], [2.348, 7.835, 17.654], [2.317, 1.587, 14.952], [1.788, 7.55, 15.887], [6.749, 4.818, 11.589], [3.211, 2.559, 18.038], [7.302, 2.245, 15.609], [3.759, 2.813, 11.354], [6.768, 7.622, 18.019], [0.448, 8.751, 15.728], [1.664, 6.366, 18.786], [10.42, 10.275, 15.016], [4.813, 7.671, 16.188], [0.056, 5.824, 18.157], [6.793, 1.049, 12.925], [0.432, 6.965, 12.796], [6.278, 4.934, 17.314], [6.939, 9.031, 14.318], [1.265, 5.846, 15.734], [5.428, 9.075, 15.385], [6.964, 4.936, 14.248]]}, "run_times": ["melt and quench of 2 cells with the learned potential PET-MAD, 64 runs (168 atoms): 2,103 to 5,665 s each on 4 vCPUs (AMD EPYC, Intel Xeon).", "r²SCAN relaxation, 126 runs (168 atoms): 106 to 608 s each on 16 vCPUs (AMD EPYC, Intel Xeon).", "HSE06 single point, 4 runs (168 atoms): 455 to 755 s each on 16 vCPUs (AMD EPYC)."]}